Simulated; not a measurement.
{"material": "amorphous SiO₂/largely crystalline HfO₂ with an oxide layer of 75% Sn and 25% W", "family": "dipole layers between amorphous silica and largely crystalline hafnia", "design": {"dopant": "Sn", "codopant": "W", "share": 25}, "added_cations_1e14_per_cm2": {"Sn": 5.44, "W": 1.81}, "method": "Learned potentials made this structure. NEP89 quenched the two films, and PET-MAD relaxed them, and then, with every mass set to 25 u, melted the middle of the stack at 5000 K, held it at 3200 K for 4.5 ps, cooled it to 1400 K in 9 ps and then to 100 K, and relaxed it. r²SCAN at 500 eV (PAW, Γ point, dipole correction) then relaxed it for up to 12 steps, towards 0.12 eV/Å. Atoms tagged 0 stayed where the potentials put them, and those tagged 2 moved as one body. The undoped stacks' and crystalline oxides' values were calculated beforehand in the DFT code, with the same PAW files. A threshold shift is the vacuum step of a blank, which is the same stack with a layer of HfO₂, less this stack's.", "check_against_measurements": "This method missed its check: for six elements, differences between mean shifts were 0.32 V off, where 0.25 was allowed and predicting no change gives 0.44. That supports a large change's direction, and not its size. The other quantities are unchecked. No measured shift was compared for Sn. No measured shift was compared for W.", "limits": "There is no silicon channel, gate metal or fixed charge, and the layer was put at the interface by hand. The potentials have no explicit long-range electrostatics. PET-MAD's energies favour large dipoles more than r²SCAN's do, so it probably exaggerates differences between layers. The slab's free faces can set its gap. The melt's height is fixed by an assumed volume for each oxide, which the added thickness mostly repeats.", "note": "This is one small glass. Its step scatters from glass to glass by 0.6 to 1.2 V, depending on the layer, so only the mean of many is a prediction. A state's shares are as the DFT code divides it among the atoms, and another division would give other shares.", "zero_of_the_shifts": "The blank only adds HfO₂ to HfO₂, which should shift nothing, yet its vacuum step lies 0.26 ± 0.05 V from that of the stack with no layer, for an unknown cause. So the zero of these shifts is unsure by about that much, and those from the blank were mostly more negative than the measured ones. This layer's mean shift is negative from the blank and positive from the stack with no layer, so the calculation doesn't show which way it moves a threshold.", "threshold_shift_of_all_cells_V": {"mean": -0.111, "standard_error": 0.076, "cells": 116, "mean_from_the_stack_with_no_layer": 0.153}, "r2SCAN": {"vacuum_step_hafnia_less_silica_eV": -1.145, "slab_gap_eV": 2.83, "highest_filled_state_shares": {"O": 0.96, "Si": 0.0, "Hf": 0.04, "Sn": 0.0, "W": 0.0}, "lowest_empty_state_shares": {"O": 0.42, "Si": 0.0, "Hf": 0.03, "Sn": 0.08, "W": 0.47}, "threshold_shift_V": 0.598, "largest_force_left_eV_per_angstrom": 0.115, "dopants": {"Sn": {"effective_coordination_number": 4.81, "oxygen_bond_angstrom": 2.01, "share_of_its_oxygens_on_Si": 0.23, "share_of_its_oxygens_on_Hf": 0.59}, "W": {"effective_coordination_number": 5.05, "oxygen_bond_angstrom": 1.873, "share_of_its_oxygens_on_Si": 0.09, "share_of_its_oxygens_on_Hf": 0.91}}, "Si_O_Si_bridges": 45, "oxygens_on_one_Si": 6, "O_O_bonds": 0}, "structure_from_the_learned_potentials": {"cell_angstrom": [10.5, 10.5, 30.0], "elements": "O O Si Si O O O O O Si O O O Si Si Si O O Si O Si O O Si O Si O Si O O O O O O O Si Si O Si O Si Si Si O O O Si Si O Si O O O O Si O O Si O O O O O O Si O O O O O Si O Hf O O O O Hf Hf Hf O O O O O Hf O Hf O Hf O O O O Hf Hf O O Hf O O O Hf Hf Hf O O O O Hf O O Hf O O Hf Hf O O O O O O O O Hf O Hf O O O O Hf O O O Hf Hf O Hf O O Hf O O Sn O W Sn O O O O O O Sn O O O O O O Sn O O O Sn O W Sn", "tags": "01011100010100111110101100111011011000000010000101000001101110110101001122121222111121212111222212121112122211222112112212211112111212212221121211111111111111111111111111", "positions_angstrom": [[4.548, 9.423, 6.428], [9.844, 3.487, 9.491], [1.286, 8.733, 9.038], [0.58, 2.517, 9.921], [3.979, 1.457, 13.342], [3.599, 0.751, 10.794], [8.358, 1.677, 8.599], [8.595, 7.397, 7.892], [8.01, 4.345, 7.704], [4.404, 6.452, 10.398], [7.079, 8.586, 5.939], [0.275, 1.442, 11.077], [4.397, 6.359, 8.815], [4.321, 5.8, 7.319], [5.551, 8.541, 12.124], [3.478, 0.307, 12.371], [8.82, 8.606, 10.143], [7.665, 5.201, 12.31], [9.049, 5.934, 11.978], [0.946, 1.65, 8.581], [9.379, 7.306, 9.331], [2.76, 8.645, 8.35], [5.935, 1.396, 9.837], [6.17, 5.691, 12.621], [8.089, 6.135, 5.713], [7.242, 4.876, 6.359], [4.613, 0.03, 18.29], [4.375, 1.888, 9.927], [4.461, 9.556, 12.719], [6.336, 0.711, 5.457], [4.817, 7.977, 10.773], [2.987, 5.783, 10.825], [6.229, 2.314, 7.496], [7.033, 9.24, 11.947], [7.47, 5.965, 14.819], [0.662, 1.818, 6.97], [0.393, 9.435, 6.363], [3.767, 2.085, 8.431], [6.037, 2.273, 5.898], [2.039, 2.406, 6.394], [8.977, 3.139, 8.168], [6.831, 1.205, 8.497], [0.646, 10.461, 11.603], [0.237, 0.528, 6.064], [6.647, 10.227, 7.876], [4.456, 2.57, 5.758], [3.451, 2.866, 7.013], [8.609, 8.85, 11.734], [1.895, 8.942, 5.921], [2.947, 4.197, 11.236], [9.952, 2.892, 6.885], [6.951, 3.549, 5.387], [3.434, 4.455, 7.295], [9.718, 8.455, 5.77], [8.378, 7.651, 6.305], [4.223, 3.302, 10.702], [1.686, 3.529, 10.49], [3.227, 8.516, 6.776], [9.736, 9.912, 12.212], [2.953, 4.189, 12.841], [1.89, 10.498, 12.655], [3.613, 6.975, 6.448], [5.641, 4.583, 13.729], [5.49, 5.529, 11.166], [6.135, 9.835, 6.378], [9.135, 6.047, 10.351], [0.512, 7.299, 9.214], [9.48, 4.706, 18.641], [0.296, 9.447, 7.976], [5.799, 5.492, 6.753], [10.123, 4.247, 14.227], [1.24, 9.508, 10.429], [1.375, 0.273, 23.083], [5.21, 9.027, 22.604], [0.465, 9.885, 18.54], [0.006, 0.277, 24.556], [1.135, 7.453, 20.832], [9.212, 2.022, 24.184], [1.374, 7.273, 23.082], [9.212, 9.021, 24.186], [5.086, 10.352, 15.86], [6.575, 5.536, 19.026], [2.539, 0.851, 16.958], [7.466, 3.896, 17.108], [5.255, 7.276, 24.562], [7.498, 7.336, 19.173], [8.067, 0.272, 24.612], [5.088, 5.527, 20.474], [2.487, 2.023, 22.8], [10.095, 5.364, 20.596], [3.925, 7.246, 20.693], [8.963, 3.727, 20.809], [0.007, 7.276, 24.557], [8.066, 3.773, 24.611], [3.959, 9.021, 24.187], [6.623, 7.273, 23.088], [8.997, 0.249, 20.841], [10.459, 5.529, 22.599], [2.313, 0.46, 19.023], [7.735, 2.023, 22.8], [1.1, 5.523, 19.226], [3.648, 2.363, 18.705], [7.622, 3.665, 19.034], [1.374, 3.773, 23.083], [4.617, 9.208, 20.567], [8.066, 7.272, 24.613], [5.255, 0.275, 24.561], [7.736, 5.524, 22.799], [6.17, 2.095, 18.819], [4.917, 2.144, 20.479], [7.737, 9.022, 22.8], [5.255, 3.775, 24.562], [3.959, 5.522, 24.188], [1.221, 6.972, 17.358], [1.068, 3.764, 20.998], [3.96, 2.022, 24.189], [4.576, 1.633, 16.936], [9.111, 7.122, 20.391], [10.46, 9.027, 22.6], [5.209, 5.528, 22.605], [3.987, 8.045, 17.162], [0.006, 3.774, 24.555], [2.814, 3.774, 24.611], [3.267, 2.934, 15.834], [8.747, 3.414, 14.313], [10.162, 1.981, 20.52], [6.326, 3.737, 20.877], [6.624, 0.272, 23.089], [6.209, 0.286, 20.88], [3.774, 3.806, 20.821], [6.465, 7.186, 20.976], [2.815, 0.272, 24.611], [2.465, 7.123, 19.224], [10.459, 2.028, 22.598], [2.488, 9.023, 22.796], [1.102, 2.133, 19.082], [9.211, 5.523, 24.185], [6.623, 3.773, 23.088], [5.208, 2.028, 22.604], [2.342, 3.826, 19.363], [8.798, 1.923, 18.97], [2.814, 7.273, 24.61], [10.218, 9.128, 20.415], [2.487, 5.523, 22.798], [1.235, 4.038, 17.24], [9.462, 10.214, 17.137], [6.744, 7.918, 16.895], [0.114, 5.57, 17.367], [7.493, 0.391, 19.327], [3.657, 0.54, 20.694], [5.672, 2.639, 15.385], [8.632, 9.123, 18.956], [9.032, 6.75, 17.52], [5.974, 8.766, 19.074], [7.436, 0.123, 17.315], [1.332, 2.289, 16.138], [2.875, 9.053, 19.38], [9.384, 8.96, 15.58], [5.836, 7.23, 13.07], [10.16, 1.298, 16.24], [0.871, 3.271, 14.453], [1.045, 0.239, 20.905], [7.135, 4.013, 15.232], [10.159, 5.357, 15.541], [3.631, 5.456, 18.915], [10.184, 5.132, 12.835], [4.135, 3.229, 14.067], [8.953, 7.47, 12.548], [5.327, 9.13, 17.167], [8.32, 7.368, 15.765]]}, "structure_after_r2SCAN": {"cell_angstrom": [10.5, 10.5, 30.0], "elements": "O O Si Si O O O O O Si O O O Si Si Si O O Si O Si O O Si O Si O Si O O O O O O O Si Si O Si O Si Si Si O O O Si Si O Si O O O O Si O O Si O O O O O O Si O O O O O Si O Hf O O O O Hf Hf Hf O O O O O Hf O Hf O Hf O O O O Hf Hf O O Hf O O O Hf Hf Hf O O O O Hf O O Hf O O Hf Hf O O O O O O O O Hf O Hf O O O O Hf O O O Hf Hf O Hf O O Hf O O Sn O W Sn O O O O O O Sn O O O O O O Sn O O O Sn O W Sn", "tags": "01011100010100111110101100111011011000000010000101000001101110110101001122121222111121212111222212121112122211222112112212211112111212212221121211111111111111111111111111", "positions_angstrom": [[4.548, 9.423, 6.428], [9.836, 3.492, 9.49], [1.286, 8.733, 9.038], [0.592, 2.544, 9.904], [4.083, 1.522, 13.294], [3.593, 0.802, 10.783], [8.358, 1.677, 8.599], [8.595, 7.397, 7.892], [8.01, 4.345, 7.704], [4.412, 6.49, 10.39], [7.079, 8.586, 5.939], [0.328, 1.485, 11.081], [4.397, 6.359, 8.815], [4.321, 5.8, 7.319], [5.556, 8.594, 12.08], [3.506, 0.371, 12.362], [8.846, 8.638, 10.13], [7.634, 5.293, 12.361], [9.018, 5.991, 11.982], [0.946, 1.65, 8.581], [9.376, 7.32, 9.33], [2.76, 8.645, 8.35], [5.94, 1.42, 9.838], [6.127, 5.749, 12.627], [8.089, 6.135, 5.713], [7.242, 4.876, 6.359], [4.431, 0.232, 18.405], [4.385, 1.928, 9.923], [4.478, 9.609, 12.689], [6.336, 0.711, 5.457], [4.824, 8.024, 10.731], [3.006, 5.826, 10.86], [6.229, 2.314, 7.496], [7.044, 9.274, 11.913], [7.245, 6.105, 14.882], [0.662, 1.818, 6.97], [0.393, 9.435, 6.363], [3.767, 2.085, 8.431], [6.037, 2.273, 5.898], [2.039, 2.406, 6.394], [8.977, 3.139, 8.168], [6.831, 1.205, 8.497], [0.682, 10.497, 11.597], [0.237, 0.528, 6.064], [6.647, 10.227, 7.876], [4.456, 2.57, 5.758], [3.451, 2.866, 7.013], [8.629, 8.901, 11.716], [1.895, 8.942, 5.921], [2.936, 4.226, 11.206], [9.952, 2.892, 6.885], [6.951, 3.549, 5.387], [3.434, 4.455, 7.295], [9.718, 8.455, 5.77], [8.378, 7.651, 6.305], [4.231, 3.352, 10.684], [1.702, 3.587, 10.398], [3.227, 8.516, 6.776], [9.761, 9.958, 12.194], [2.849, 4.145, 12.808], [1.922, 10.553, 12.658], [3.613, 6.975, 6.448], [5.556, 4.63, 13.701], [5.511, 5.582, 11.145], [6.135, 9.835, 6.378], [9.099, 6.075, 10.355], [0.512, 7.299, 9.214], [9.351, 4.93, 18.67], [0.296, 9.447, 7.976], [5.799, 5.492, 6.753], [9.971, 4.317, 14.237], [1.253, 9.523, 10.427], [1.164, 0.534, 23.104], [4.999, 9.288, 22.625], [0.25, 10.09, 18.571], [-0.204, 0.538, 24.577], [0.934, 7.678, 20.823], [9.001, 2.284, 24.205], [1.163, 7.534, 23.103], [9.001, 9.282, 24.207], [4.795, 10.486, 15.96], [6.39, 5.764, 19.029], [2.327, 1.031, 17.053], [7.411, 4.113, 17.13], [5.044, 7.537, 24.583], [7.307, 7.554, 19.227], [7.856, 0.534, 24.633], [4.894, 5.773, 20.488], [2.276, 2.284, 22.821], [9.957, 5.642, 20.604], [3.753, 7.499, 20.648], [8.774, 4.004, 20.819], [-0.204, 7.537, 24.578], [7.856, 4.035, 24.632], [3.748, 9.283, 24.208], [6.412, 7.534, 23.109], [8.777, 0.482, 20.858], [10.249, 5.79, 22.62], [2.068, 0.707, 19.112], [7.524, 2.284, 22.821], [0.947, 5.8, 19.186], [3.444, 2.603, 18.733], [7.447, 3.91, 19.066], [1.164, 4.034, 23.104], [4.388, 9.491, 20.604], [7.855, 7.533, 24.634], [5.044, 0.536, 24.582], [7.525, 5.785, 22.82], [5.974, 2.351, 18.84], [4.712, 2.408, 20.509], [7.526, 9.284, 22.821], [5.044, 4.036, 24.584], [3.748, 5.784, 24.21], [1.063, 7.141, 17.256], [0.879, 4.049, 21.011], [3.749, 2.283, 24.21], [4.369, 1.807, 17.012], [8.922, 7.37, 20.415], [10.249, 9.288, 22.621], [4.998, 5.789, 22.626], [3.759, 8.226, 17.428], [-0.204, 4.036, 24.576], [2.603, 4.035, 24.632], [3.083, 2.984, 15.78], [8.568, 3.528, 14.302], [9.937, 2.243, 20.552], [6.13, 3.986, 20.901], [6.413, 0.533, 23.11], [5.994, 0.552, 20.908], [3.573, 4.068, 20.843], [6.287, 7.396, 21.0], [2.604, 0.534, 24.632], [2.328, 7.389, 19.148], [10.249, 2.289, 22.619], [2.277, 9.284, 22.817], [0.882, 2.395, 19.129], [9.0, 5.784, 24.206], [6.412, 4.035, 23.109], [4.997, 2.29, 22.626], [2.157, 4.087, 19.381], [8.584, 2.146, 19.002], [2.603, 7.534, 24.631], [10.021, 9.349, 20.44], [2.276, 5.784, 22.819], [1.09, 4.21, 17.248], [9.212, 10.384, 17.179], [6.5, 8.077, 16.959], [-0.046, 5.747, 17.336], [7.278, 0.623, 19.365], [3.436, 0.826, 20.754], [5.511, 2.806, 15.507], [8.432, 9.347, 18.974], [8.884, 6.951, 17.494], [5.815, 9.01, 19.154], [7.165, 0.306, 17.37], [1.132, 2.431, 16.198], [2.624, 9.323, 19.5], [9.051, 9.177, 15.587], [5.783, 7.293, 13.046], [9.948, 1.456, 16.304], [0.692, 3.318, 14.474], [0.817, 0.497, 20.934], [7.004, 4.138, 15.278], [9.99, 5.435, 15.534], [3.465, 5.687, 18.91], [10.131, 5.17, 12.84], [4.049, 3.276, 14.071], [8.957, 7.529, 12.541], [5.117, 9.317, 17.288], [8.055, 7.548, 15.8]]}, "run_times": ["melt and quench of 2 cells with the learned potential PET-MAD, 64 runs (170 atoms): 2,104 to 5,144 s each on 4 vCPUs (AMD EPYC, Intel Xeon).", "r²SCAN relaxation, 128 runs (170 atoms): 124 to 938 s each on 16 vCPUs (AMD EPYC, Intel Xeon).", "HSE06 single point, 3 runs (170 atoms): 432 to 1,078 s each on 16 vCPUs (AMD EPYC, Intel Xeon)."]}